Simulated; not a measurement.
{"formula": "ScRhPdZn", "space_group": "F-43m", "property": "Bader charges", "method": {"name": "r²SCAN, with Bader's analysis of the density", "program": "our DFT code", "known_error": "In our tests on over 100 crystals, our DFT code's and VASP's mean charges of an element differed by 0.01 e in the median, and by about 0.3 e at most, in perchlorates, where our DFT code's match a calculation with all the electrons."}, "notes": ["A Bader charge is not an oxidation state: in a salt it's usually smaller, and in an alloy it also counts how the atoms share the space.", "Our own script averages the atoms' charges, and gives any maximum of the density on a bond between two like atoms of a non-metal or metalloid to those atoms.", "Electrons between the atoms, as in an electride, count as an atom's unless the density has a maximum there."], "values": {"mean_charges_e": {"Sc": 1.6, "Rh": -0.98, "Pd": -0.85, "Zn": 0.23}, "mean_basin_volumes_Å3": {"Sc": 9.6, "Rh": 19.6, "Pd": 18.8, "Zn": 12.6}}, "structure": {"cell": {"a": 6.234}, "sites": [["Sc", "4a", 0, 0, 0], ["Rh", "4c", 0.25, 0.25, 0.25], ["Pd", "4d", 0.75, 0.75, 0.75], ["Zn", "4b", 0.5, 0.5, 0.5]], "relaxed_in": "r²SCAN", "starting_structure": "a calculated one from the Open Quantum Materials Database"}, "ground_state": {"method": "r²SCAN", "program": "our DFT code", "energy_above_hull_meV_per_atom": 7, "magnetic_order": "none"}, "run_times": {"this_property": ["Our DFT code, r²SCAN single point with Bader charges (4 atoms, 15×15×15 k-mesh): 14 s on 4 vCPUs (AMD EPYC)."]}}